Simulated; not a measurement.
{"film": "amorphous In–Ga–Zn oxide (In:Ga:Zn = 2:2:1)", "defect": "one added H", "method": "Plane-wave PAW DFT in VASP 6.6.1, with the potentials In_d, Ga_d_GW, Zn, O and H, at 450 eV, in a periodic amorphous cell of about 72 metal atoms, made self-consistent at the one k-point (¼, ¼, ¼). Each run begins with a rough one in PBEsol, which in a charged cell gives a BRMIX warning, as it starts from neutral atoms. Every run is a single point at a structure that r²SCAN relaxed in our DFT code, in a cell that a learned potential had quenched. A defect's structure is a minimum from a search about one site. It needn't be the lowest there, nor its charge the stable one. The cell has one defect for about 100 O, and a uniform background cancels any charge. Its O are matched to the perfect film's by the least movement, which also names any vacant site, and a distance from the defect is from the nearest of that site and its H. r²SCAN and LAK are meta-GGAs, and HSE06 is a screened hybrid. A quadrupole coupling, as NMR sees it, is C_Q = eQV_zz/h, where V_zz is the largest principal value in size of the electric field gradient at the nucleus, with the atoms at rest and no spin. η is that tensor's asymmetry, from 0 to 1, and near 1 the sign of C_Q means little. Q is 2.85783 for ²H, −25.58 for ¹⁷O, 772 for ¹¹⁵In, 107 for ⁷¹Ga and 122 for ⁶⁷Zn, in mb (Pyykkö, Mol. Phys. 116, 1328, 2018), the last good to 8%. The cores are frozen, so their polarisation is left out. The atoms described are any H, any hydroxyl's O, the nearest metal to any H on metal and, where electrons are trapped, the nearby metal or pair of metals whose spheres gain most s electrons in r²SCAN. Beside an H, those must also match the metals that hold the electrons in our DFT code. If that leaves no O or no metal, the most changed one is added, which is that within 4 Å whose 1s level the defect moves most, up or down. In, Ga and Zn count as bonded to O within 2.65, 2.35 and 2.5 Å, and to H within 2.45, 2.2 and 2.25, and H to O within 1.3.", "film's_making": "The film is modelled by 8 cubic, periodic and stoichiometric cells of 168 atoms, with no surface and no hydrogen of their own. A learned potential cooled each from a melt, at 10 K/ps from 1,900 to 700 K, at no pressure. r²SCAN relaxed the cells to zero pressure, though a cube keeps a shear stress of about 1 GPa, and aged them: it put a vacancy (neutral, and +2) or a proton at each O, or a hydride beside each metal atom, relaxed, undid that and relaxed again, and kept any form that was over 0.04 eV lower with no O–O or metal–metal bond. A wider search can still find lower ones. A sputtered or ALD film isn't made so, and its structure may differ.", "known_errors": "Against PySCF's r²SCAN with all electrons in 11 small molecules, the gradients at In, Ga and Zn were on average 10 to 12% too small with the usual potentials, and 2 to 4% with semicore ones, which free the next s and p shells. With either they were about 4% too small at O, and 3% too large at H. In four cells of amorphous InGaZnO₄, semicore potentials raised In's by 10%, Ga's by 9% and Zn's by 4%. No value here is corrected for that. In five defects' cells with the usual potentials, a cutoff of 600 eV or four k-points moved an element's in r²SCAN by under 1% on average. No larger cell was tried, and no second code has repeated a film.", "lab_check": "Against seven measured couplings of Zn, Ga and O in crystalline oxides and hydroxides, r²SCAN's median miss was 20%, which misses our bar of 15%, LAK's 20% and HSE06's 18%. r²SCAN's were 20 to 26% too small at three Ga, 43% at the one Zn, and up to 17% too large at three O. With semicore potentials, which we tried afterwards, its median miss was 18%. We found none at In or H, or in a film.", "series": "Quadrupole couplings: added H atoms in amorphous In–Ga–Zn oxide (In:Ga:Zn = 2:2:1)", "cell": {"name": "cell 6, site 159", "atoms_with_no_defect": "In28 Ga28 Zn14 O98", "side_Å": 13.03, "film's_density_g/cm³": 5.88}, "charge": "+1", "hydrogen_is": "a hydroxyl", "atoms_within_4_Å_of_the_defect_or_described_below,_by_their_numbers_in_this_cell,_xyz_in_Å": "H 168: 0.00 0.00 0.00; O 126: -0.94 -0.25 -0.06; O 103: 1.53 -0.96 0.21; In 4: -0.22 -2.40 0.02; In 24: -2.03 1.26 -1.01; Ga 33: 2.35 -0.28 -1.28; O 95: -0.76 -1.91 2.12; O 128: -0.54 1.31 -2.59; In 13: -1.24 -0.04 2.81; O 89: 2.16 1.56 -1.60; O 79: -0.98 3.07 -0.45; In 10: 2.29 -0.85 2.17; O 159: -1.70 1.88 2.07; O 152: 1.50 -0.95 -2.81; O 121: 0.89 0.32 3.24; In 15: 0.50 3.00 -1.92; In 22: -0.21 3.26 1.60; Ga 37: 0.72 0.52 -3.67; O 76: -3.77 0.11 -0.22; O 85: -2.40 -2.93 0.17; O 93: 0.31 -3.47 -1.86; Zn 62: -3.35 -1.77 -1.16; O 154: -2.12 -1.90 -2.80", "about_this_form": ["A wider search in r²SCAN has since found a lower form at this site and charge.", "The film doesn't go back once this defect is undone, so its changes include a lasting rearrangement."], "nuclei": [{"nucleus": "²H of atom 168", "is": "a hydroxyl's H", "neighbours_(and_how_many_O_each_metal_has)": "nearest O at 0.977 and 1.81 Å; its O has In at 2.09 Å (5 O), In at 2.28 Å (6 O)", "C_Q_MHz": {"r²SCAN": 0.259, "LAK": 0.258, "HSE06": 0.261}, "η": {"r²SCAN": 0.06, "LAK": 0.06, "HSE06": 0.05}}, {"nucleus": "¹⁷O of atom 126", "is": "a hydroxyl's O", "neighbours_(and_how_many_O_each_metal_has)": "In at 2.09 Å (5 O), In at 2.28 Å (6 O); H at 0.977 Å", "from_the_defect_Å": 0.98, "in_the_perfect_film": "In at 2.04 Å (5 O), In at 2.09 Å (5 O), Zn at 2.31 Å (6 O), In at 2.37 Å (6 O)", "moved_from_there_Å": 1.3, "in_the_perfect_film_in_r²SCAN": {"C_Q_MHz": -5.06, "η": 0.65}, "C_Q_MHz": {"r²SCAN": 5.63, "LAK": 5.48, "HSE06": 5.82}, "η": {"r²SCAN": 0.84, "LAK": 0.99, "HSE06": 0.79}}, {"nucleus": "¹¹⁵In of atom 22", "is": "the most changed metal within 4 Å", "neighbours": "O at 2.07, 2.08, 2.09, 2.20 and 2.23 Å; nearest metal Ga at 2.95 Å", "from_the_defect_Å": 3.64, "in_the_perfect_film": "O at 2.07, 2.08, 2.09, 2.11 and 2.27 Å; nearest metal Ga at 2.99 Å", "moved_from_there_Å": 0.15, "in_the_perfect_film_in_r²SCAN": {"C_Q_MHz": -165, "η": 0.72}, "C_Q_MHz": {"r²SCAN": 188, "LAK": 185, "HSE06": 198}, "η": {"r²SCAN": 0.74, "LAK": 0.75, "HSE06": 0.74}}], "other_atoms_within_4_Å": {"columns": "the atom (and its neighbours), its distance from the defect in Å, C_Q in MHz in the perfect film in r²SCAN, the same here in r²SCAN, LAK and HSE06, and η here in r²SCAN", "rows": ["O 103 (In2Ga) 1.82 5.07 4.85 4.45 5.12 0.69", "In 4 (6 O, was 5 O) 2.41 -337 -123 -121 -129 0.82", "In 24 (5 O) 2.60 -202 225 219 238 0.56", "Ga 33 (4 O) 2.70 14.8 13.3 13.3 13.8 0.31", "O 95 (In4) 2.95 2.24 -2.07 -1.91 -2.21 0.12", "O 128 (In2Ga, was In2Ga2) 2.96 2.78 -4.39 -4.21 -4.54 0.78", "In 13 (5 O) 3.07 -157 -183 -183 -190 0.61", "O 89 (InGa2, was InGa3) 3.11 4.56 4.43 4.05 4.66 0.66", "O 79 (In3Zn, was In3) 3.26 5.18 -2.51 -2.48 -2.60 0.52", "In 10 (5 O) 3.27 171 185 181 194 0.93", "O 159 (In2Ga) 3.27 4.73 4.80 4.49 5.01 0.21", "O 152 (InGa2) 3.32 3.36 3.90 3.57 4.16 0.86", "O 121 (In2Ga) 3.37 5.01 5.23 4.88 5.43 0.31", "In 15 (5 O, was 6 O) 3.60 298 254 252 267 0.96", "Ga 37 (4 O, was 5 O) 3.77 16.3 -17.5 -17.6 -18.2 0.21", "O 76 (InGa2Zn) 3.78 3.08 -2.33 -2.16 -2.46 0.84", "O 85 (In3Zn) 3.79 -1.91 -1.79 -1.75 -1.87 0.69", "O 93 (In2Ga) 3.95 4.44 5.27 4.89 5.50 0.30", "Zn 62 (5 O, was 6 O) 3.96 15.5 19.2 19.7 19.3 0.96", "O 154 (InGaZn, was InGaZn2) 3.99 2.93 3.36 3.20 3.55 0.79"]}, "run_times": ["r²SCAN ground state, with core levels and field gradients, in VASP, 2 runs (168 to 169 atoms): 678 to 792 s each on 16 vCPUs (AMD EPYC, Intel Xeon).", "LAK ground state, with core levels and field gradients, in VASP (169 atoms): 1,060 s on 16 vCPUs (AMD EPYC).", "HSE06 ground state, with core levels and field gradients, in VASP (169 atoms): 3,456 s on 16 vCPUs (Intel Xeon)."]}